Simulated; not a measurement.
{"formula": "Y5CoBi2", "space_group": "Pnma", "property": "Bader charges", "method": {"name": "r²SCAN+rVV10, with Bader's analysis of the density", "program": "our DFT code", "known_error": "In our tests on over 100 crystals, our DFT code's and VASP's mean charges of an element differed by 0.01 e in the median, and by about 0.3 e at most, in perchlorates, where our DFT code's match a calculation with all the electrons."}, "notes": ["Sites are numbered by element in the order of the structure's list, and are given only where an element's atoms differ by 0.05 e or more.", "A Bader charge is not an oxidation state: in a salt it's usually smaller, and in an alloy it also counts how the atoms share the space.", "Our own script averages the atoms' charges, and gives any maximum of the density on a bond between two like atoms of a non-metal or metalloid to those atoms.", "Electrons between the atoms, as in an electride, count as an atom's unless the density has a maximum there.", "The values leave out spin–orbit coupling.", "The remaining notes are on the crystal's structure and ground state.", "r²SCAN+rVV10 can give a metal moments that are too large, or that the real one lacks, and can choose the wrong order."], "caution": "The crystal's structure or ground state is in some doubt; see the notes after the results.", "values": {"mean_charges_e": {"Y": 1.33, "Co": -2.71, "Bi": -1.98}, "charges_of_unlike_sites_e": {"Y1": 1.23, "Y2": 1.41, "Y3": 1.45, "Y4": 1.29}, "mean_basin_volumes_Å3": {"Y": 19.6, "Co": 34.3, "Bi": 43.0}}, "structure": {"cell": {"a": 12.218, "b": 9.028, "c": 7.922}, "sites": [["Y", "4c", 0.0024, 0.25, 0.0559], ["Y", "4c", 0.1905, 0.25, 0.6157], ["Y", "4c", 0.296, 0.25, 0.1547], ["Y", "8d", 0.0649, 0.5402, 0.3231], ["Co", "4c", 0.0094, 0.25, 0.4287], ["Bi", "8d", 0.1722, 0.0093, 0.9272]], "relaxed_in": "r²SCAN+rVV10", "starting_structure": "a calculated one from the Materials Cloud three-dimensional crystals database, as copied in the data set Massive Atomic Diversity"}, "ground_state": {"method": "r²SCAN+rVV10", "program": "our DFT code", "energy_above_hull_meV_per_atom": 0, "magnetic_order": "ferrimagnetic", "kind_of_order_is_decided_in_this_method": false}, "notes_on_the_results": {"notes": ["The remaining notes are on the crystal's structure and ground state.", "The magnetic order is undecided, since the lowest states are too close to rank with confidence."]}, "run_times": {"this_property": ["Our DFT code, r²SCAN+rVV10 single point with Bader charges (32 atoms, 96 k-points, spin-polarised): 5.5 min on 16 vCPUs (AMD EPYC)."]}}